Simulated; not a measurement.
{"formula": "Cr2(SO4)3", "space_group": "R-3", "property": "relaxed structure and ground state", "method": {"name": "r²SCAN", "program": "dft", "in_general": "The crystal is relaxed with density functional theory in a plane-wave PAW code, using r²SCAN, a meta-GGA functional, with spin. DFT starts from a learned potential's guess (PET-MAD or PET-OMat) where that lies near the starting structure, and from the starting structure too where the guess goes far. A few collinear magnetic orders are tried wherever a moment survives, and the relaxation keeps the starting symmetry unless such an order lowers it. All this is at 0 K, for perfectly ordered crystals, without zero-point energy, spin–orbit coupling, a Hubbard U or long-range dispersion forces."}, "structure": {"cell": {"a": 8.135, "c": 22.073}, "sites": [["Cr", "6c", 0, 0, 0.1439], ["Cr", "6c", 0, 0, 0.3484], ["S", "18f", 0.0024, 0.2906, 0.7493], ["O", "18f", 0.0087, 0.8027, 0.1926], ["O", "18f", 0.0367, 0.2066, 0.089], ["O", "18f", 0.0862, 0.2265, 0.7017], ["O", "18f", 0.0865, 0.229, 0.4]], "relaxed_in": "r²SCAN", "starting_structure": "a measured one from the Crystallography Open Database", "before_relaxation": {"space_group": "R-3", "cell": {"a": 8.124, "c": 21.944}, "sites": [["Cr", "6c", 0, 0, 0.1439], ["Cr", "6c", 0, 0, 0.3492], ["S", "18f", 0.0023, 0.2908, 0.7493], ["O", "18f", 0.0073, 0.8036, 0.1927], ["O", "18f", 0.0349, 0.2049, 0.0891], ["O", "18f", 0.0824, 0.2252, 0.7009], ["O", "18f", 0.0849, 0.2271, 0.4008]]}}, "values": {"volume_Å3_per_atom": 12.4, "density_g_per_cm3": 3.09, "formation_energy_eV_per_atom": -1.728, "cohesive_energy_eV_per_atom": 4.66, "band_gap_eV": 2.91, "least_direct_gap_eV": 2.96, "magnetic_order": "antiferromagnetic", "net_spin_moment_μB_per_formula_unit": 0.0, "largest_atomic_spin_moment_μB": 2.41}, "measured": ["Measured at an unlisted temperature: a = 8.124 Å and c = 21.944 Å (Zeitschrift für Kristallographie 204, 57, 1993; COD 9011500). The relaxed volume is 0.9% larger. In the measured cell, the relaxed fractional coordinates put every atom within 0.04 Å of its measured place."], "notes_on_the_results": {"notes": ["Relaxed Cr₂(SO₄)₃: space group R-3, 34 atoms in the primitive cell, 12.40 Å³ per atom, 3.09 g/cm³", "Neighbours: Cr1 and Cr2 have 6 O at 1.95 to 1.99 Å [CrO₆ octahedron, angles 84 to 97°]. S has 4 O (3 at 1.47 and 1 at 1.48 Å). O1, O2, O3 and O4 have 1 S at 1.47 to 1.48 Å and 1 Cr at 1.95 to 1.99 Å (S–O–Cr 136 to 152°).", "Formation energy: −1.728 eV per atom, from antiferromagnetic bcc Cr (space group Im-3m), orthorhombic S₈ (space group Fddd) and O₂ molecules.", "Cohesive energy: 4.66 eV per atom, from free atoms. The elements' own are Cr 3.49, S 2.95, O 2.84. The calculated values leave out spin–orbit coupling, which hardly changes the cohesive energy of this crystal. That estimate has only the changes in the elements' own cohesive energies.", "Magnetism: antiferromagnetic, with no net moment. Spins are opposed in all of the Cr1–Cr2 pairs at 4.51 Å and in all of the Cr2–Cr2 pairs at 4.74 Å. The spins form alternating (012) layers, 2.4 to 3.5 Å apart. The moments within atomic spheres, whose radii are about 0.4 of each atom's shortest bond and so grow with it, are Cr1 ±2.40, Cr2 ±2.41 μB.", "This is the lowest state found from 19 collinear starts. On the structure relaxed from parallel spins, rougher runs with fewer k-points give the states these energies in meV per Cr, by the share of pairs that are opposed: this order (all of Cr1–Cr2 at 4.51 Å, all of Cr2–Cr2 at 4.74 Å and all of Cr1–Cr1 at 4.80 Å), −3.4; all of Cr1–Cr2 at 4.51 Å, 2/3 of Cr2–Cr2 at 4.74 Å and 2/3 of Cr1–Cr1 at 4.80 Å, −2.3; all of Cr1–Cr2 at 4.51 Å, all of Cr2–Cr2 at 4.74 Å and none of Cr1–Cr1 at 4.80 Å, −2.2; parallel, 0. With the full k-points, and relaxed only where that promised a gain, this state lies 3.4 meV per Cr below parallel spins. Relaxing this order promised next to no gain, so its structure is the one to which the parallel start relaxed. The list leaves out further states, from −1.3 up.", "Band gap (r²SCAN): 2.91 eV, indirect, from the zone-boundary point k = (0.5, 0, 0.5) to the zone-boundary point k = (0, 0.5, 1). The least direct gap is 2.96 eV, at a point near k = (0, 0.28, 0.38). Here k is in the reciprocal axes of the conventional cell."]}, "run_times": {"this_calculation": ["The learned potential PET-OMat, first guess at the structure, which DFT may not use (34 atoms): 10 s on 4 vCPUs (AMD EPYC).", "r²SCAN single point, 17 runs (spin-polarised): from 4 s (34 atoms, 25 k-points) to 26 s (34 atoms, 98 k-points) on 16 vCPUs, summing to 3.5 min.", "r²SCAN single point, 7 runs (34 atoms, 16 k-points, light settings): from 7 s to 11 s (spin-polarised) on 4 vCPUs (AMD EPYC), summing to 68 s.", "r²SCAN relaxation (34 atoms, 25 k-points, spin-polarised, 6 steps): 13 s on 16 vCPUs (Intel Xeon).", "r²SCAN single point with band energies, 3 runs (34 atoms, 98 k-points, spin-polarised): from 30 s (bands at 15 k-points) to 60 s (bands at 44 k-points) on 16 vCPUs, summing to 2.1 min.", "Together these used 98 vCPU-minutes."]}}